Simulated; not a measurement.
{"formula": "Ta2TeSe2", "space_group": "C2/m", "property": "relaxed structure and formation energy", "method": {"name": "r²SCAN+rVV10", "program": "dft", "known_error": "On layered crystals in our tests, it missed measured formation enthalpies by 0.08 eV per atom and volumes by 1.9% on average. Its competing phases and elements may have used any of our builds. Put on one zero, their energies agreed within 0.13 meV per atom in nine of ten, but about one magnetic run in fifty ended in another state."}, "notes": ["A learned potential took the relaxation's first steps, and DFT finished it. No distortion of lower symmetry was looked for, except any that an order of spins or orbitals brings, so the crystal may be unstable against one.", "The values with spin–orbit coupling rest on a further run, with no atom moved. All the others leave it out.", "The hull is built from a list of measured and predicted phases of these elements, in the same method. Most of those were relaxed by a learned potential and then loosely by DFT, which in a few left the potential's cell as it was.", "In our tests the cohesive energies of 22 transition metals missed by 0.4 eV per atom on average, and a compound carries its elements' errors in proportion.", "The states at the Fermi level are averaged over about 0.1 eV.", "A label such as Ta1 counts that element's sites, in the structure's order.", "The formation energy is relative to bcc Ta, trigonal Te and trigonal Se.", "Our list of phases has no other structure of this formula, so none was compared."], "structure": {"cell": {"a": 13.998, "b": 3.323, "c": 11.705, "beta": 120.78}, "sites": [["Ta", "4i", 0.0794, 0, 0.1386], ["Ta", "4i", 0.2678, 0, 0.6147], ["Te", "4i", 0.0626, 0, 0.3667], ["Se", "4i", 0.2958, 0, 0.2706], ["Se", "4i", 0.4015, 0, 0.0307]], "relaxed_in": "r²SCAN+rVV10", "before_relaxation": {"source": "a calculated one from the Open Quantum Materials Database", "space_group": "C2/m", "cell": {"a": 14.581, "b": 3.339, "c": 12.217, "beta": 123.79}, "sites": [["Ta", "4i", 0.08, 0, 0.1395], ["Ta", "4i", 0.2683, 0, 0.6122], ["Te", "4i", 0.0625, 0, 0.3577], ["Se", "4i", 0.2963, 0, 0.2818], ["Se", "4i", 0.4025, 0, 0.0237]]}}, "values": {"formation_energy_eV_per_atom": -0.688, "energy_above_hull_meV_per_atom": 41, "cohesive_energy_eV_per_atom": 5.6, "band_gap_eV": 0.0, "states_at_fermi_level_per_eV_per_atom": 0.39, "unenhanced_sommerfeld_coefficient_mJ_per_K2_per_mol_of_atoms": 0.92, "density_g_per_cm3": 9.19, "volume_Å3_per_atom": 23.39, "magnetic_order": "none", "formation_energy_with_spin_orbit_eV_per_atom": -0.69, "band_gap_with_spin_orbit_eV": 0.0, "states_at_fermi_level_with_spin_orbit_per_eV_per_atom": 0.36, "dimensions_of_bonding": 2, "is_polar": false, "nearest_neighbours_Å": {"Ta–Se": 2.56, "Ta–Te": 2.8}, "neighbours": {"Ta1": "5 Se (1 at 2.60, 2 at 2.70 and 2 at 2.71 Å), 1 Te at 2.80 Å and 5 Ta (1 at 2.84, 2 at 3.06 and 2 at 3.32 Å) [TaSe₅Te trigonal prism]", "Ta2": "2 Se at 2.56 Å, 3 Te (2 at 2.81 and 1 at 2.85 Å) and 6 Ta (2 at 2.98, 2 at 3.06 and 2 at 3.32 Å)", "Te": "4 Ta (1 at 2.80, 2 at 2.81 and 1 at 2.85 Å) and 2 Te at 3.32 Å", "Se1": "3 Ta (2 at 2.56 and 1 at 2.60 Å)", "Se2": "4 Ta (2 at 2.70 and 2 at 2.71 Å)"}, "lowest_mixture_of_other_formulas": [{"formula": "Ta2Te2Se", "space_group": "C2/m", "share_of_atoms": 0.5, "formation_energy_eV_per_atom": -0.58, "structure_is_from": "OQMD"}, {"formula": "Ta3Se4", "space_group": "P6_3/m", "share_of_atoms": 0.263, "formation_energy_eV_per_atom": -0.842, "structure_is_by_analogy": true}, {"formula": "Ta7Se12", "space_group": "C2/m", "share_of_atoms": 0.237, "formation_energy_eV_per_atom": -0.915, "structure_is_by_analogy": true}], "energy_above_that_mixture_meV_per_atom": 41}, "notes_on_the_results": {"notes": ["Through its 1 Te and 5 Se, Ta1 shares a face with 1 Ta, edges with 6 Ta, and a corner with 1 Ta (Ta–Te–Ta 116°). Through its 3 Te and 2 Se, Ta2 shares edges with 6 Ta, and a corner with 1 Ta (Ta–Te–Ta 116°).", "The strongest bonds, judged by their lengths, form layers, and the shortest contact between those is Te–Se at 3.70 Å.", "No lower state came from starting with parallel or opposed spins."]}, "run_times": {"relaxation_and_ground_state": ["The learned potential PET-MAD, first guess at the structure, which DFT may not use (10 atoms): 12 s on 4 vCPUs (AMD EPYC).", "r²SCAN+rVV10 single point, 3 runs (10 atoms): from 10 s (144 k-points, light settings) to 22 s (48 k-points, spin-polarised) on 4 vCPUs (AMD EPYC), summing to 42 s.", "r²SCAN+rVV10 single point, 9 runs (light settings): from 6 s (10 atoms, 192 k-points) to 21 s (20 atoms, 72 k-points, spin-polarised) on 16 vCPUs (AMD EPYC), summing to 91 s.", "r²SCAN+rVV10 relaxation, 3 runs (10 atoms): from 7 s (225 k-points, 2 steps) to 22 s (225 k-points, 10 steps) on 16 vCPUs (AMD EPYC), summing to 47 s.", "r²SCAN+rVV10 single point with band energies (10 atoms, 225 k-points, bands at 261 k-points): 17 s on 16 vCPUs (AMD EPYC).", "r²SCAN+rVV10 single point with density of states (10 atoms, 108 k-points, 864-point k-mesh for the density of states): 12 s on 16 vCPUs (AMD EPYC).", "r²SCAN+rVV10+SOC single point with density of states (10 atoms, 108 k-points, 864-point k-mesh for the density of states): 57 s on 16 vCPUs (AMD EPYC).", "Together these used 63 vCPU-minutes."]}}